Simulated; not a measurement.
{"formula": "Cs3Ca2PuCl9", "space_group": "P-3m1", "property": "band gap", "method": {"name": "HSE06, without phonons or spin–orbit coupling", "program": "dft", "known_error": "We have no test on such magnets, and in our tests on four magnetic dioxides of actinides HSE06 missed the measured gap by 0.3 eV on average."}, "notes": ["Whether the gap is direct is judged in the zone of the magnetic cell, which is twice as large as the crystal's primitive cell and folds its bands.", "Spin–orbit coupling, which is left out, splits the 5f bands of plutonium, and may change this gap markedly.", "HSE06 with spin–orbit coupling isn't set up here for magnets.", "The remaining notes are on the crystal's structure and ground state.", "A partly filled 5f shell has several states in r²SCAN, and a calculation can end in one that is up to 0.1 eV per atom above the lowest, with another gap and another ranking of the magnetic orders. In our tests, r²SCAN put plutonium's dihalides, Pu₂Cl₅ and Pu₂Br₅ 50 to 150 meV per atom below mixtures of the metal and the trihalide. That is doubtful, since a study of the phase diagram of Pu and PuCl₃ found no lower chloride (Los Alamos report LADC-5728).", "r²SCAN puts the filled 5f levels of plutonium too high and the empty ones too low, so the real gap may be much wider than r²SCAN's, as it was by 1.5 to 2 eV in our tests of three dioxides.", "The ground state's two gaps alone don't show whether spin–orbit coupling has inverted the bands.", "r²SCAN+rVV10 can choose the wrong magnetic order, or give one to a crystal that really has none."], "caution": "The crystal's structure or ground state is in some doubt; see the notes after the results.", "structure": {"cell": {"a": 7.688, "c": 9.434}, "sites": [["Cs", "1a", 0, 0, 0], ["Cs", "2d", "1/3", "2/3", 0.3327], ["Ca", "2d", "1/3", "2/3", 0.8399], ["Pu", "1b", 0, 0, 0.5], ["Cl", "3e", 0.5, 0, 0], ["Cl", "6i", 0.1706, 0.8294, 0.6729]], "relaxed_in": "r²SCAN+rVV10", "starting_structure": "a calculated one from the Alexandria database"}, "values": {"band_gap_eV": 1.7, "gap_type": "direct", "least_direct_gap_eV": 1.7, "band_gap_with_spin_orbit_eV": null}, "ground_state": {"method": "r²SCAN+rVV10", "program": "dft", "energy_above_hull_meV_per_atom": 20, "band_gap_eV": 0.6, "band_gap_with_spin_orbit_eV": 0.28, "magnetic_order": "antiferromagnetic", "kind_of_order_is_decided_in_this_method": false}, "notes_on_the_results": {"notes": ["The remaining notes are on the crystal's structure and ground state.", "The ground state's moments on plutonium are the spins alone, without the orbital moments that spin–orbit coupling brings. The real moments on plutonium, and their order, may be quite different, or they may vanish.", "The magnetic order is undecided, since the lowest states are too close to rank with confidence.", "A distortion to a lower symmetry shifts atoms by up to 0.01 Å, which is averaged out in the structure that is given."]}, "run_times": {"this_property": ["HSE06 single point with band energies, 2 runs (30 atoms, 6 k-points, bands at 6 k-points, spin-polarised): 19 to 29 min each on 32 vCPUs (Intel Xeon).", "PBEsol+U single point, 2 runs (30 atoms, 4 k-points, spin-polarised): 63 to 95 s each on 4 vCPUs (Intel Xeon).", "PBEsol+U search for the lowest filling of the orbitals (30 atoms, 4 k-points, spin-polarised, light settings): 9.7 min on 4 vCPUs (Intel Xeon).", "Together these used 26 vCPU-hours."]}}